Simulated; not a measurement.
{"formula": "Y3Al5O12", "space_group": "Ia-3d", "property": "relaxed structure and ground state", "method": {"name": "LDA", "program": "dft", "in_general": "The crystal is relaxed with density functional theory in a plane-wave PAW code, using LDA, the local density approximation, with spin. DFT starts from a learned potential's guess (PET-MAD or PET-OMat) where that lies near the starting structure, and from the starting structure too where the guess goes far. A few collinear magnetic orders are tried wherever a moment survives, and the relaxation keeps the starting symmetry unless such an order lowers it. All this is at 0 K, for perfectly ordered crystals, without zero-point energy, spin–orbit coupling, a Hubbard U or long-range dispersion forces.", "caveats": ["Its PAW files were made for PBE, and in tests two programs' LDA formation energies typically differed by 0.01 eV per atom, and by 0.02 in oxides."]}, "structure": {"cell": {"a": 11.879}, "sites": [["Y", "24c", 0.125, 0, 0.25], ["Al", "16a", 0, 0, 0], ["Al", "24d", 0.375, 0, 0.25], ["O", "96h", 0.0304, 0.0516, 0.6488]], "relaxed_in": "LDA", "starting_structure": "a measured one from the Crystallography Open Database", "before_relaxation": {"space_group": "Ia-3d", "cell": {"a": 12}, "sites": [["Y", "24c", 0.125, 0, 0.25], ["Al", "16a", 0, 0, 0], ["Al", "24d", 0.375, 0, 0.25], ["O", "96h", 0.0303, 0.0506, 0.6488]]}}, "values": {"volume_Å3_per_atom": 10.48, "density_g_per_cm3": 4.7, "formation_energy_eV_per_atom": -3.657, "band_gap_eV": 4.46, "least_direct_gap_eV": 4.46, "magnetic_order": "none"}, "measured": ["Measured at an unlisted temperature: a = 12.000 Å (Dobrzycki et al., Inorganic Chemistry, 2004; COD 4312143). The relaxed volume is 3.0% smaller. In the measured cell, the relaxed fractional coordinates put every atom within 0.02 Å of its measured place."], "notes_on_the_results": {"notes": ["Relaxed Y₃Al₅O₁₂: space group Ia-3d, 80 atoms in the primitive cell, 10.48 Å³ per atom, 4.70 g/cm³", "Neighbours: Y has 8 O (4 at 2.29 and 4 at 2.40 Å). Al1 has 6 O at 1.91 Å [AlO₆ octahedron, angles 86 to 94°]. Al2 has 4 O at 1.76 Å [AlO₄ tetrahedron, angles 100 to 114°]. O has 2 Al at 1.76 and 1.91 Å (130° apart) and 2 Y at 2.29 and 2.40 Å. The shortest Y–Al distance is 2.97 Å, Al–Al 3.32 Å and Y–Y 3.64 Å.", "Formation energy: −3.657 eV per atom, from hcp Y (space group P6_3/mmc), fcc Al (space group Fm-3m) and O₂ molecules.", "Magnetism: no moments survive from a start with parallel spins.", "Band gap (LDA): 4.46 eV, direct, at Γ."]}, "run_times": {"this_calculation": ["The learned potential PET-MAD, first guess at the structure, which DFT may not use (80 atoms): 15 s on 4 vCPUs (AMD EPYC).", "LDA single point, 2 runs (80 atoms): 14 s (4×4×4 k-mesh) and 15 s (3×3×3 k-mesh, spin-polarised) on 16 vCPUs (Intel Xeon).", "LDA relaxation (80 atoms, 3×3×3 k-mesh, 6 steps): 30 s on 16 vCPUs (Intel Xeon).", "LDA single point with band energies, 3 runs (80 atoms, 3×3×3 k-mesh): from 6 s (bands at 2 k-points) to 20 s (bands at 8 k-points) on 16 vCPUs, summing to 41 s.", "Together these used 28 vCPU-minutes."]}}